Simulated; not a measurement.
{"formula": "LiZnP", "space_group": "F-43m", "property": "an insulator's quasiparticle gap, as photoemission measures it", "method": {"name": "a repeat of G₀W₀, starting from the crystal as relaxed in r²SCAN", "program": "VASP 6.6.1", "settings": {"start": "r²SCAN"}, "as_run": ["G₀W₀ was repeated only on a coarser k-mesh and with the smaller bases, with no estimate of the repeat's own error. The corrections for finer meshes and for the largest basis are our DFT code's in both results, and are unchecked."], "by_quantity": ["band gap, least direct gap: G₀W₀ from r²SCAN"], "the_first_calculation_in_general": "One step of many-body perturbation theory corrects a starting functional's band edges for screened exchange and correlation. Excitons, phonons and spin–orbit coupling, which usually lower absorption edges, are left out. Started from r²SCAN it averaged 0.1 eV above 24 simple solids' measured gaps, and started from HSE06 0.3, scattering by 0.2. From r²SCAN, shallow filled d levels left gaps too narrow, by 1.4 eV in CuCl and 0.5 in ZnO, probably partly because our basis is incomplete. Our DFT code calculates the quasiparticle levels. Our own scripts extrapolate them in plane waves and k-points, interpolate the corrections onto the crystal's denser bands, and for heavy atoms may estimate spin–orbit coupling from its effect in r²SCAN."}, "notes": ["VASP repeated G₀W₀ from r²SCAN on the ground state's structure, with its own PAW files, on 64 k-points. VASP also repeated the runs that extrapolate the basis, up to a cutoff of 400 eV in the screening, on a coarse mesh. The corrections for finer meshes and higher cutoffs are our DFT code's."], "caution": "Some of these results are doubtful; see the notes after them.", "values": {"band_gap_by_G₀W₀_from_r²SCAN_in_eV": 2.14, "least_direct_gap_by_G₀W₀_from_r²SCAN_in_eV": 2.65, "excess_of_the_least_direct_gap_over_the_band_gap_by_G₀W₀_from_r²SCAN_in_eV": 0.51}, "structure": {"cell": {"a": 5.705}, "sites": [["Li", "4a", 0, 0, 0], ["Zn", "4b", 0.5, 0.5, 0.5], ["P", "4c", 0.25, 0.25, 0.25]], "relaxed_in": "r²SCAN", "starting_structure": "a measured one from the Crystallography Open Database"}, "notes_on_the_results": {"notes": ["Band gap by G₀W₀: 2.14 eV with VASP's runs in place of those of our DFT code, against 2.08 from our DFT code alone. The least direct gap is 2.65 eV, against 2.65.", "G₀W₀ was repeated only on a coarser k-mesh and with the smaller bases, with no estimate of the repeat's own error. The corrections for finer meshes and for the largest basis are our DFT code's in both results, and are unchecked."]}, "run_times": {"this_calculation": ["VASP, G₀W₀@r²SCAN quasiparticle energies with their ground state, 4 runs (3 atoms): from 22 s (2×2×2 k-mesh, 112 bands, 100 eV screening cutoff) to 88 s (2×2×2 k-mesh, 864 bands, 400 eV screening cutoff) on 16 vCPUs (AMD EPYC), summing to 3.9 min."]}}